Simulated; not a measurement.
{"formula": "Cs3NaZn2H8", "space_group": "P-3m1", "property": "relaxed structure and formation energy", "method": {"name": "r²SCAN", "program": "dft", "known_error": "On compounds other than oxides and halides in our tests, it missed measured formation enthalpies by 0.06 eV per atom and volumes by 1.6% on average. Its competing phases and elements may have used any of our builds. Put on one zero, their energies agreed within 0.13 meV per atom in nine of ten, but about one magnetic run in fifty ended in another state."}, "notes": ["A learned potential took the relaxation's first steps, and DFT finished it. No distortion of lower symmetry was looked for, except any that an order of spins or orbitals brings, so the crystal may be unstable against one.", "The hull is built from a list of measured and predicted phases of these elements, in the same method. Most of those were relaxed by a learned potential and then loosely by DFT, which in a few left the potential's cell as it was.", "The formation energy leaves out zero-point energy, which matters with so much hydrogen.", "A label such as Cs1 counts that element's sites, in the structure's order.", "The formation energy is relative to bcc Cs, bcc Na, hcp Zn and H₂ molecules.", "Our list of phases has no other structure of this formula, so none was compared.", "The gap in r²SCAN is typically 20 to 30% too narrow, by our tests."], "values": {"formation_energy_eV_per_atom": -0.309, "energy_above_hull_meV_per_atom": 6, "cohesive_energy_eV_per_atom": 2.08, "band_gap_eV": 4.17, "gap_is_direct": true, "least_direct_gap_eV": 4.17, "density_g_per_cm3": 3.48, "volume_Å3_per_atom": 19.12, "magnetic_order": "none", "dimensions_of_bonding": 3, "is_polar": false, "nearest_neighbours_Å": {"Zn–H": 1.62, "Na–H": 2.4, "Cs–H": 3.03}, "neighbours": {"Cs1": "12 H (6 at 3.40 and 6 at 3.58 Å)", "Cs2": "10 H (1 at 3.03, 6 at 3.08 and 3 at 3.36 Å)", "Na": "6 H at 2.40 Å [NaH₆ octahedron]", "Zn": "4 H (1 at 1.62 and 3 at 1.67 Å) [ZnH₄ tetrahedron]", "H1": "1 Zn at 1.62 Å and 4 Cs (1 at 3.03 and 3 at 3.58 Å)", "H2": "1 Zn at 1.67 Å, 1 Na at 2.40 Å and 4 Cs (2 at 3.08, 1 at 3.36 and 1 at 3.40 Å)"}, "shortest_distances_of_other_pairs_Å": {"Cs–Zn": 3.55, "Cs–Na": 3.89}, "lowest_mixture_of_other_formulas": [{"formula": "Cs2ZnH4", "space_group": "Pnma", "share_of_atoms": 0.75, "formation_energy_eV_per_atom": -0.343, "structure_is_from": "the Materials Project"}, {"formula": "Na2ZnH4", "space_group": "Pnma", "share_of_atoms": 0.25, "formation_energy_eV_per_atom": -0.232, "structure_is_by_analogy": true}], "energy_above_that_mixture_meV_per_atom": 6}, "structure": {"cell": {"a": 6.13, "c": 8.225}, "sites": [["Cs", "1a", 0, 0, 0], ["Cs", "2d", "1/3", "2/3", 0.3025], ["Na", "1b", 0, 0, 0.5], ["Zn", "2d", "1/3", "2/3", 0.7376], ["H", "2d", "1/3", "2/3", 0.9347], ["H", "6i", 0.1867, 0.8133, 0.6645]], "relaxed_in": "r²SCAN", "before_relaxation": {"source": "a calculated one from the Alexandria database", "space_group": "P-3m1", "cell": {"a": 6.155, "c": 8.194}, "sites": [["Cs", "1a", 0, 0, 0], ["Cs", "2d", "1/3", "2/3", 0.3071], ["Na", "1b", 0, 0, 0.5], ["Zn", "2d", "1/3", "2/3", 0.7422], ["H", "2d", "1/3", "2/3", 0.9424], ["H", "6i", 0.1853, 0.8147, 0.6684]]}}, "notes_on_the_results": {"notes": ["Through its 6 H, Na shares corners with 6 Zn. Through its 4 H, Zn shares corners with 3 Na. That count leaves out Cs.", "No moments survive from a start with parallel spins.", "The band gap is direct, at Γ."]}, "run_times": {"relaxation_and_ground_state": ["The learned potential PET-MAD, first guess at the structure, which DFT may not use (14 atoms): 9 s on 4 vCPUs (AMD EPYC).", "r²SCAN single point, 2 runs (14 atoms): 8 s (36 k-points, spin-polarised) and 8 s (144 k-points) on 4 vCPUs (AMD EPYC).", "r²SCAN relaxation (14 atoms, 36 k-points, 5 steps): 9 s on 4 vCPUs (AMD EPYC).", "r²SCAN single point with band energies, 2 runs (14 atoms, 36 k-points): 5 s (bands at 3 k-points) and 9 s (bands at 46 k-points) on 4 vCPUs (AMD EPYC).", "Together these used 3.2 vCPU-minutes."]}}